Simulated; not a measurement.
{"formula": "Ba2OsH6", "space_group": "Fm-3m", "property": "Seebeck coefficient against doping and temperature", "of": {"carriers": "holes"}, "method": {"name": "Boltzmann equation at a constant relaxation time, on r²SCAN's bands with spin–orbit coupling", "program": "The DFT code and BoltzTraP2 26.3.1", "known_error": "In our only tests with gaps over 1 eV in r²SCAN, on three oxides and TiCoSb, whose gaps reach 2.2 eV, it fell short of all 14 measured coefficients, typically by a third."}, "notes": ["BoltzTraP2 interpolated the bands from 123 k-points that symmetry leaves distinct, and misses further points near the edges by about 1 meV.", "Each mass is that of one parabolic band with as many holes and the same conductivity or Seebeck coefficient.", "While one sign of carrier conducts, the coefficient depends on how the relaxation time changes with energy, and not on its length. The second set of values has scattering in proportion to the density of states, which in doped crystals missed measurements by more, nearly always falling short, and sometimes had the wrong sign.", "The highest power factor is sought among the dopings of 10¹⁷ to 10²¹ per cm³ that give the coefficient the carriers' own sign, and leave the Fermi level within 0.5 eV of the gap.", "Doping only moves the Fermi level in the static crystal's bands, which is crude at 10²¹ per cm³. Phonon drag and polarons are left out, and whether the crystal can be so doped or so heated isn't calculated.", "The remaining notes are on the crystal's structure and ground state.", "The gap in r²SCAN is typically 20 to 30% too narrow, by our tests.", "With spin–orbit coupling a gap in r²SCAN is usually too narrow, so it needn't be nearer the real one than the gap without."], "values": {"net_doping_per_cm3": [1e+18, 1e+19, 1e+20, 1e+21], "seebeck_coefficient_microvolt_per_K": {"300 K": [663, 465, 270, 100], "600 K": [741, 543, 345, 154], "900 K": [779, 580, 382, 185]}, "seebeck_coefficient_with_scattering_by_density_of_states_microvolt_per_K": {"300 K": [607, 409, 217, 54], "600 K": [688, 490, 292, 102], "900 K": [733, 534, 336, 140]}, "conductivity_over_relaxation_time_1e18_per_ohm_m_s": {"300 K": [0.0068, 0.068, 0.67, 5.9], "600 K": [0.0051, 0.051, 0.51, 4.4], "900 K": [0.0036, 0.036, 0.36, 3.1]}, "fermi_level_below_the_valence_band_top_eV": {"300 K": [-0.14, -0.08, -0.01, 0.08], "600 K": [-0.33, -0.21, -0.09, 0.05], "900 K": [-0.56, -0.38, -0.2, -0.01]}, "conductivity_mass_in_electron_masses": {"300 K": [4.1, 4.1, 4.2, 4.8], "600 K": [5.5, 5.5, 5.6, 6.4], "900 K": [7.8, 7.8, 7.9, 9.0]}, "seebeck_mass_in_electron_masses": {"300 K": [3.7, 3.7, 3.7, 3.6], "600 K": [3.4, 3.4, 3.4, 3.2], "900 K": [3.0, 3.0, 3.0, 2.8]}, "highest_power_factor_over_relaxation_time_1e10_W_per_m_K2_s": {"300 K": 6.7, "600 K": 11, "900 K": 11}, "doping_at_that_power_factor_per_cm3": {"300 K": 5e+20, "600 K": 7e+20, "900 K": 9e+20}, "seebeck_coefficient_at_that_power_factor_microvolt_per_K": {"300 K": 151, "600 K": 182, "900 K": 195}, "gap_of_these_bands_eV": 2.01}, "structure": {"cell": {"a": 8.056}, "sites": [["Ba", "8c", 0.25, 0.25, 0.25], ["Os", "4a", 0, 0, 0], ["H", "24e", 0.215, 0, 0]], "relaxed_in": "r²SCAN", "starting_structure": "a calculated one from the Materials Project"}, "ground_state": {"method": "r²SCAN", "program": "dft", "energy_above_hull_meV_per_atom": 0, "magnetic_order": "none"}, "notes_on_the_results": {"notes": ["The bands have a gap of 2.01 eV, against a gap of 2.25 eV without spin–orbit coupling.", "Within 0.3 eV of their top, the valence bands have maxima at Γ (one valley)."]}, "run_times": {"this_property": ["r²SCAN+SOC single point with band energies (9 atoms, 4×4×4 k-mesh, bands at 20 k-points): 12 s on 4 vCPUs (Intel Xeon).", "r²SCAN+SOC single point with band energies, 2 runs (9 atoms, 4×4×4 k-mesh): 7 s (bands at 74 k-points) and 7 s (bands at 69 k-points) on 16 vCPUs (AMD EPYC).", "BoltzTraP2, band interpolation and Boltzmann transport (9 atoms, 6 bands, 123 irreducible k-points): 5 s on 4 vCPUs (AMD EPYC).", "BoltzTraP2, band interpolation and search for valleys (9 atoms, 6 bands, 123 irreducible k-points): 3 s on 4 vCPUs (AMD EPYC).", "Together these used 5.1 vCPU-minutes."]}}